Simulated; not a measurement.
{"series": "The electrode's outermost Ta site at interface 1, in a stack of monoclinic HfO₂(001) between TaC(001) electrodes, by what takes it", "what_changes": "what takes it", "about": "These values are gathered from the members' own records, and the series may have further members that aren't given here. A pair of members is compared in the methods that have both. The methods disagree on it if two put it in opposite orders, each by more than any stated margin, and it's otherwise too close to tell if one is within that margin. Signs are counted likewise. A percentage is null where the mean size is within the margin. Agreement between methods doesn't show that they're right.", "quantities": [{"quantity": "the formation energy at the electrode's Fermi level, with atoms from their elements, in eV", "methods_and_checks": ["Plane-wave PAW DFT, with waves that fade out about a cutoff of 510 eV and end at 561, a shifted 2×2×1 k-mesh and 0.2 eV of Gaussian smearing, extrapolated to none. The meta-GGA r²SCAN relaxed all the atoms, and so did the screened hybrid HSE06 for a defect that was put over 3.5 Å into the oxide. The other values, with the meta-GGA LAK's and the GGA PBEsol's, are single points on r²SCAN's structures. Each functional's last run had a search for lower electronic states, and a free spin unless a note says otherwise. A hybrid gives the oxide the widest gap of these, and is the least suited to the metal. Against 10 measured barriers for electrons, in stacks with stoichiometric interfaces, HSE06 was 1.34 eV off on average (42% of their size), mostly too low. That failed our check, as it did no better between like cases than predicting no change. Against 8 measured barriers for electrons, in stacks with oxidised interfaces, HSE06 was 0.80 eV off on average (25% of their size), mostly too low. That failed our check, as it did no better between like cases than predicting no change. A defect's shift of the barrier had the measured sign in 9 of 9 cases in HSE06, as a median over sites, though 7 of those medians were under 0.1 eV. No formation energy or size of a shift was checked. The cell is neutral, so any charge on the defect comes from the electrodes, whose Fermi level sets it. Every value is for this cell's 7.5 × 10¹³ defects per cm², with no correction to a lone defect. Inside the oxide that density favours smaller charges, lowers a positive defect's levels and raises a negative one's. No value has vibrations or temperature. The electrode has drawn O outwards, so that the oxide's outer layers are rebuilt and have O vacancies of their own. The site lies in the electrode's outer plane at interface 1, where Ta116 had five C and one O."], "members": [{"member": "Al", "note": "In r²SCAN C106 has left its site, in the electrode's outer plane at interface 1, for a place 2.5 Å away and 1.2 Å from the electrode's outer plane at interface 1. So the values are of the defect together with that rearrangement. The barrier's shift is this form's, and not the defect's in general. In r²SCAN another form, in which no atom has left its site, is 0.20 eV higher, and at this cell's density shifts it by +0.05 eV instead of +0.23.", "HSE06": 1.88, "LAK": 1.74, "r²SCAN": 1.75, "PBEsol": 1.9}, {"member": "a vacancy", "HSE06": 4.22, "LAK": 3.39, "r²SCAN": 3.81, "PBEsol": 4.55}], "agreement": {"margin": 0.05, "all methods": {"on_each_member's_sign": {"agree": 2, "disagree": 0}, "on_each_pair's_order": {"agree": 1, "disagree": 0}}, "LAK against HSE06": {"on_each_member's_sign": {"agree": 2, "disagree": 0}, "on_each_pair's_order": {"agree": 1, "disagree": 0}, "mean_difference": -0.485, "mean_absolute_difference_as_percent_of_the_mean_size": 15.9, "mean_absolute_difference_in_changes_between_members_as_percent_of_their_mean_size": 29.5}, "r²SCAN against HSE06": {"on_each_member's_sign": {"agree": 2, "disagree": 0}, "on_each_pair's_order": {"agree": 1, "disagree": 0}, "mean_difference": -0.27, "mean_absolute_difference_as_percent_of_the_mean_size": 8.9, "mean_absolute_difference_in_changes_between_members_as_percent_of_their_mean_size": 12.0}, "PBEsol against HSE06": {"on_each_member's_sign": {"agree": 2, "disagree": 0}, "on_each_pair's_order": {"agree": 1, "disagree": 0}, "mean_difference": 0.175, "mean_absolute_difference_as_percent_of_the_mean_size": 5.7, "mean_absolute_difference_in_changes_between_members_as_percent_of_their_mean_size": 13.2}}}, {"quantity": "the shift of the electron barrier at the nearer interface, in eV", "methods_and_checks": ["Plane-wave PAW DFT, with waves that fade out about a cutoff of 510 eV and end at 561, a shifted 2×2×1 k-mesh and 0.2 eV of Gaussian smearing, extrapolated to none. The meta-GGA r²SCAN relaxed all the atoms, and so did the screened hybrid HSE06 for a defect that was put over 3.5 Å into the oxide. The other values, with the meta-GGA LAK's and the GGA PBEsol's, are single points on r²SCAN's structures. Each functional's last run had a search for lower electronic states, and a free spin unless a note says otherwise. A hybrid gives the oxide the widest gap of these, and is the least suited to the metal. Against 10 measured barriers for electrons, in stacks with stoichiometric interfaces, HSE06 was 1.34 eV off on average (42% of their size), mostly too low. That failed our check, as it did no better between like cases than predicting no change. Against 8 measured barriers for electrons, in stacks with oxidised interfaces, HSE06 was 0.80 eV off on average (25% of their size), mostly too low. That failed our check, as it did no better between like cases than predicting no change. A defect's shift of the barrier had the measured sign in 9 of 9 cases in HSE06, as a median over sites, though 7 of those medians were under 0.1 eV. No formation energy or size of a shift was checked. The cell is neutral, so any charge on the defect comes from the electrodes, whose Fermi level sets it. Every value is for this cell's 7.5 × 10¹³ defects per cm², with no correction to a lone defect. Inside the oxide that density favours smaller charges, lowers a positive defect's levels and raises a negative one's. No value has vibrations or temperature. The electrode has drawn O outwards, so that the oxide's outer layers are rebuilt and have O vacancies of their own. The site lies in the electrode's outer plane at interface 1, where Ta116 had five C and one O."], "members": [{"member": "Al", "note": "In r²SCAN C106 has left its site, in the electrode's outer plane at interface 1, for a place 2.5 Å away and 1.2 Å from the electrode's outer plane at interface 1. So the values are of the defect together with that rearrangement. The barrier's shift is this form's, and not the defect's in general. In r²SCAN another form, in which no atom has left its site, is 0.20 eV higher, and at this cell's density shifts it by +0.05 eV instead of +0.23.", "HSE06": 0.26, "LAK": 0.24, "r²SCAN": 0.23, "PBEsol": 0.2}, {"member": "a vacancy", "HSE06": 0.17, "LAK": 0.16, "r²SCAN": 0.15, "PBEsol": 0.13}], "agreement": {"margin": 0.02, "all methods": {"on_each_member's_sign": {"agree": 2, "disagree": 0}, "on_each_pair's_order": {"agree": 1, "disagree": 0}}, "LAK against HSE06": {"on_each_member's_sign": {"agree": 2, "disagree": 0}, "on_each_pair's_order": {"agree": 1, "disagree": 0}, "mean_difference": -0.015, "mean_absolute_difference_as_percent_of_the_mean_size": 7.0, "mean_absolute_difference_in_changes_between_members_as_percent_of_their_mean_size": 11.1}, "r²SCAN against HSE06": {"on_each_member's_sign": {"agree": 2, "disagree": 0}, "on_each_pair's_order": {"agree": 1, "disagree": 0}, "mean_difference": -0.025, "mean_absolute_difference_as_percent_of_the_mean_size": 11.6, "mean_absolute_difference_in_changes_between_members_as_percent_of_their_mean_size": 11.1}, "PBEsol against HSE06": {"on_each_member's_sign": {"agree": 2, "disagree": 0}, "on_each_pair's_order": {"agree": 1, "disagree": 0}, "mean_difference": -0.05, "mean_absolute_difference_as_percent_of_the_mean_size": 23.3, "mean_absolute_difference_in_changes_between_members_as_percent_of_their_mean_size": 22.2}}}]}